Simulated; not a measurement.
{"formula": "Cu(H3PO4)2(H2PO4)2", "space_group": "P-1", "property": "band gap", "method": {"name": "HSE06, without phonons or spin–orbit coupling", "program": "dft", "known_error": "In our tests on nine magnetic oxides of copper, HSE06's gap was always wider than the measured one, by 1.4 eV on average."}, "notes": ["Whether the gap is direct is judged in the zone of the magnetic cell, which is twice as large as the crystal's primitive cell and folds its bands.", "Excitations within a partly filled d shell can absorb light far below this gap.", "The remaining notes are on the crystal's structure and ground state.", "r²SCAN+rVV10 can choose the wrong magnetic order, or give one to a crystal that really has none."], "structure": {"cell": {"a": 5.175, "b": 7.365, "c": 7.923, "alpha": 106.85, "beta": 97.68, "gamma": 93.41}, "sites": [["Cu", "1a", 0, 0, 0], ["H", "2i", 0.0049, 0.4145, 0.2171], ["H", "2i", 0.0964, 0.1066, 0.4332], ["H", "2i", 0.3262, 0.2825, 0.9266], ["H", "2i", 0.4072, 0.9661, 0.296], ["H", "2i", 0.4274, 0.4631, 0.3435], ["P", "2i", 0.0413, 0.2812, 0.6995], ["P", "2i", 0.4243, 0.8026, 0.79], ["O", "2i", 0.1166, 0.5405, 0.2669], ["O", "2i", 0.1059, 0.2416, 0.5064], ["O", "2i", 0.11, 0.8886, 0.2776], ["O", "2i", 0.1673, 0.7908, 0.8626], ["O", "2i", 0.303, 0.3477, 0.8321], ["O", "2i", 0.3317, 0.1653, 0.0698], ["O", "2i", 0.4193, 0.9612, 0.6958], ["O", "2i", 0.4204, 0.6079, 0.6436]], "relaxed_in": "r²SCAN+rVV10", "starting_structure": "a guess, made by putting other elements into another crystal's structure, and relaxing or resizing it with learned potentials"}, "values": {"band_gap_eV": 4.7, "gap_type": "indirect", "least_direct_gap_eV": 4.73, "sizes_of_the_largest_moments_within_atomic_spheres_μB": {"Cu": 0.8}}, "ground_state": {"method": "r²SCAN+rVV10", "program": "dft", "energy_above_hull_meV_per_atom": 0, "band_gap_eV": 2.01, "magnetic_order": "antiferromagnetic"}, "run_times": {"this_property": ["HSE06 single point with band energies (62 atoms, 18 k-points, bands at 6 k-points, spin-polarised): 96 s on 32 vCPUs (Intel Xeon)."]}}